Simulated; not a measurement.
{"formula": "Y2ScMg", "space_group": "P4/mmm", "property": "relaxed structure and formation energy", "method": {"name": "r²SCAN", "program": "dft", "known_error": "On alloys and other crystals with few anions or none in our tests, it missed measured formation enthalpies by 0.05 eV per atom and volumes by 1.5% on average. Its competing phases and elements may have used any of our builds. Put on one zero, their energies agreed within 0.13 meV per atom in nine of ten, but about one magnetic run in fifty ended in another state."}, "notes": ["A learned potential took the relaxation's first steps, and DFT finished it. No distortion of lower symmetry was looked for, except any that an order of spins or orbitals brings, so the crystal may be unstable against one.", "The hull is built from a list of measured and predicted phases of these elements, in the same method. Most of those were relaxed by a learned potential and then loosely by DFT, which in a few left the potential's cell as it was.", "In our tests the cohesive energies of 22 transition metals missed by 0.4 eV per atom on average, and a compound carries its elements' errors in proportion.", "The states at the Fermi level are averaged over about 0.1 eV.", "The formation energy is relative to hcp Y (ferromagnetic in r²SCAN, unlike the real metal; the moments lower that metal by about 40 meV per Y atom), hcp Sc (ferromagnetic in r²SCAN, unlike the real metal; the moments lower that metal by about 40 meV per Sc atom) and hcp Mg.", "Our list of phases has no other structure of this formula, so none was compared.", "r²SCAN can give a metal moments that are too large, or that the real one lacks, and can choose the wrong order."], "values": {"formation_energy_eV_per_atom": -0.012, "energy_above_hull_meV_per_atom": 44, "cohesive_energy_eV_per_atom": 3.51, "band_gap_eV": 0.0, "states_at_fermi_level_per_eV_per_atom": 0.87, "unenhanced_sommerfeld_coefficient_mJ_per_K2_per_mol_of_atoms": 2.06, "density_g_per_cm3": 3.59, "volume_Å3_per_atom": 28.61, "magnetic_order": "ferromagnetic", "kind_of_order_is_decided_in_this_method": true, "net_moment_μB_per_formula_unit": 1.15, "dimensions_of_bonding": 3, "is_polar": false, "nearest_neighbours_Å": {"Y–Mg": 3.33, "Y–Sc": 3.39}, "neighbours": {"Y": "4 Mg at 3.33 Å, 4 Sc at 3.39 Å and 4 Y at 3.66 Å", "Sc": "8 Y at 3.39 Å and 4 Sc at 3.66 Å [cuboctahedron]", "Mg": "8 Y at 3.33 Å and 4 Mg at 3.66 Å [cuboctahedron]"}, "lowest_mixture_of_other_formulas": [{"formula": "YMg", "space_group": "Pm-3m", "share_of_atoms": 0.5, "formation_energy_eV_per_atom": -0.112, "structure_is_from": "the Materials Project"}, {"formula": "Sc", "share_of_atoms": 0.25}, {"formula": "Y", "share_of_atoms": 0.25}], "energy_above_that_mixture_meV_per_atom": 44}, "structure": {"cell": {"a": 3.657, "c": 8.558}, "sites": [["Y", "2g", 0, 0, 0.2554], ["Sc", "1c", 0.5, 0.5, 0], ["Mg", "1d", 0.5, 0.5, 0.5]], "relaxed_in": "r²SCAN", "before_relaxation": {"source": "a calculated one from the Alexandria database", "space_group": "P4/mmm", "cell": {"a": 3.566, "c": 8.9}, "sites": [["Y", "2g", 0, 0, 0.25], ["Sc", "1c", 0.5, 0.5, 0], ["Mg", "1d", 0.5, 0.5, 0.5]]}}, "run_times": {"relaxation_and_ground_state": ["The learned potential PET-MAD, first guess at the structure, which DFT may not use (4 atoms): 15 s on 4 vCPUs (AMD EPYC).", "r²SCAN single point, 7 runs: from 6 s (4 atoms, 384 k-points, light settings) to 39 s (8 atoms, 256 k-points, spin-polarised, light settings) on 4 vCPUs (AMD EPYC), summing to 1.8 min.", "r²SCAN single point, 2 runs (spin-polarised): 20 s (16 atoms, 128 k-points, light settings) and 25 s (8 atoms, 400 k-points) on 16 vCPUs (AMD EPYC).", "r²SCAN relaxation (4 atoms, 294 k-points, spin-polarised, 6 steps): 19 s on 4 vCPUs (AMD EPYC).", "r²SCAN relaxation, 2 runs (spin-polarised, 5 steps): 20 s (4 atoms, 1,960 k-points) and 50 s (8 atoms, 400 k-points) on 16 vCPUs (AMD EPYC).", "r²SCAN single point, 3 runs (8 atoms, spin-polarised, light settings): from 25 s to 36 s (both of those: 192 k-points) on 4 vCPUs (AMD EPYC), summing to 86 s.", "r²SCAN single point with band energies (4 atoms, 1,960 k-points, bands at 198 k-points, spin-polarised): 16 s on 16 vCPUs (AMD EPYC).", "Together these used 50 vCPU-minutes."]}}